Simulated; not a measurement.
{"formula": "CoF2", "space_group": "Pnma", "property": "electric field gradients and quadrupole couplings", "method": {"name": "r²SCAN+U (U = 2.3 eV on Co)", "program": "dft", "known_error": "In our tests on 74 crystals, none a known magnet or with a U, 83 quadrupole couplings lay typically 10% from the measured ones, but small ones can be far off, and in four salts with nearly degenerate d orbitals Fe's Mössbauer splittings were mostly 1.6 to 3 times too large."}, "notes": ["The gradients are for atoms at rest. Vzz is the tensor's principal value of largest size. A coupling is the size of eQVzz/h, for the isotope's tabulated quadrupole moment Q (Stone, IAEA, INDC(NDS)-0833, 2021). A site's number counts its element's sites in the structure's order.", "The gradients are those of the magnetic state, whose order, uneven filling of the orbitals or slight distortion can give a site a gradient or an asymmetry that the structure's symmetry forbids. Where it makes a site's atoms differ, the largest is given. An NQR line leaves out the hyperfine field of that order, which would split it.", "The remaining notes are on the crystal's structure and ground state.", "In our tests on five chlorides and bromides, the gap in r²SCAN with a U was up to 1.5 eV too narrow. We have tested no fluoride, whose gap may be several eV too narrow.", "r²SCAN+U can choose the wrong magnetic order, or give one to a crystal that really has none."], "caution": "The crystal's structure or ground state is in some doubt; see the notes after the results.", "structure": {"cell": {"a": 9.873, "b": 3.186, "c": 4.593}, "sites": [["Co", "4c", 0.1308, 0.25, 0.0967], ["F", "4c", 0.2586, 0.25, 0.4391], ["F", "4c", 0.486, 0.25, 0.7254]], "relaxed_in": "r²SCAN+U (U = 2.3 eV on Co)", "starting_structure": "a calculated one from the Alexandria database"}, "values": {"sites": {"Co": {"Vzz_1e21_V_per_m2": 8.94, "asymmetry": 0.43, "Vzz_axis": "at 56° to its shortest bond (to F)", "isotope": "59Co", "quadrupole_coupling_size_MHz": 90.8, "highest_NQR_line_MHz": 19.1}, "F1": {"Vzz_1e21_V_per_m2": -7.23, "asymmetry": 0.46}, "F2": {"Vzz_1e21_V_per_m2": -3.75, "asymmetry": 0.03}}}, "ground_state": {"method": "r²SCAN+U", "program": "dft", "energy_above_hull_meV_per_atom": 42, "magnetic_order": "antiferromagnetic"}, "notes_on_the_results": {"notes": ["By Löwdin's projections, Co's d orbitals hold 7.19 electrons, and dxy + dx²−y² − (dxz + dyz)/2 − dz² is +0.23, with z along the axis of Vzz. These counts move charge from anions to cations, so they compare only between sites with like neighbours, and to about 0.03 electron. A positive imbalance makes Vzz more positive, but uneven p orbitals, which aren't counted, often outweigh it.", "The remaining notes are on the crystal's structure and ground state.", "The crystal's relaxation moved far from the starting structure.", "The crystal lies 42 meV per atom above another structure of this formula, a measured one (COD 2103614) in space group P4_2/mnm.", "The electrons with a U may settle in several states, and this is the lowest that a search found in this cell."]}, "run_times": {"this_property": ["r²SCAN+U single point with electric field gradients (12 atoms, 270 k-points, spin-polarised): 18 s on 16 vCPUs (Intel Xeon).", "r²SCAN+U single point (12 atoms, 270 k-points, spin-polarised): 34 s on 16 vCPUs (Intel Xeon).", "Together these used 14 vCPU-minutes."]}}